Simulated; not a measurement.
{"formula": "ZrGeO4", "space_group": "I4_1/a", "property": "the elastic constants, and the bulk, shear and Young's moduli", "method": {"name": "small strains, starting from the crystal as relaxed in SCAN", "program": "VASP 6.6.1", "run_in": "SCAN", "as_run": ["VASP strained the relaxed crystal, in SCAN."], "in_general": "The cell is strained slightly along each independent direction, its atoms are relaxed, and the elastic constants are read from the stresses, in the ground state's own method and magnetic order. The moduli are Hill's means for a dense polycrystal at 0 K. They say how a perfect crystal gives at first, and nothing of when it yields or breaks. Our DFT code, VASP or ABINIT gives the forces and stresses, and our own scripts fit the constants to them. Outside our DFT code they also relax the atoms, and they correct VASP's stress for its cutoff."}, "notes": ["VASP strained the relaxed crystal, in SCAN."], "values": {"bulk_modulus_in_GPa": 229, "shear_modulus_in_GPa": 98, "Young's_modulus_in_GPa": 257}, "structure": {"origin_choice": 2, "cell": {"a": 4.874, "c": 10.588}, "sites": [["Zr", "4a", 0, 0.25, 0.125], ["Ge", "4b", 0, 0.25, 0.625], ["O", "16f", 0.1723, 0.0167, 0.2932]], "relaxed_in": "SCAN", "starting_structure": "a measured one from the Crystallography Open Database"}, "notes_on_the_results": {"notes": ["Elastic constants in GPa (atoms relaxed under strains of about 1%, x along a and y in the plane of a and b): C₁₁ = 422, C₁₂ = 180, C₁₃ = 141, C₃₃ = 324, C₄₄ = 79.8, C₆₆ = 106, C₁₆ = 23.6.", "A polycrystal, by Hill's mean: bulk modulus 229 GPa, shear modulus 97.6 GPa, Young's modulus 257 GPa, Poisson's ratio 0.31."]}, "run_times": {"this_calculation": ["The learned potential PET-OMat, finite-difference Hessian to precondition DFT's relaxation, 5 runs (12 atoms): 10 to 13 s each on 4 vCPUs (AMD EPYC), summing to 58 s.", "VASP, SCAN relaxation in a fixed cell for the elastic constants, 5 runs (12 atoms, 144 k-points): from 2.9 min (2 steps) to 11 min (4 steps) on 16 vCPUs, summing to 36 min.", "Together these used 9.6 vCPU-hours."]}}